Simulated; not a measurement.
{"step": "Ru(cod)(CO)3* → Ru(cod)(CO)2* + CO*", "covered_by": "H*, 16 in the cell, or 10.1 a nm²", "abbreviations": {"cod": "1,5-cyclooctadiene, C8H12"}, "face": "Ru(0001)", "about": "Part of a network of reactions for the thermal atomic layer deposition of Ru on itself. The slab was cut from the crystal at rev-vdW-DF2's lattice (a = 2.711, c = 4.276 Å), and is 6.4 Å thick, with its lowest 50% of atoms held. In rev-vdW-DF2's tests of this slab with Cl, CO and an adatom, a finer k-mesh than the energies' moved an energy of adsorption by up to 0.01 eV (0.5%), a wider cell (where the site was the same) by 0.01 eV (0.6%), and more held layers by 0.07 eV (3.3%), where the percentages are of those energies' mean size.", "method": "Plane-wave PAW DFT in our DFT code. rev-vdW-DF2 made the structures and vibrations, from starts that learned potentials proposed, and r²SCAN+rVV10, optB88-vdW and RPBE are single points on those structures. optB88-vdW is close kin to rev-vdW-DF2, so their agreement shows little. RPBE has no dispersion, so it binds large fragments too weakly, to the slab and to each other. A star marks what is adsorbed. Energies are electronic, with no zero-point energy unless they say so. PET-MAD ran with D3 dispersion. The slab is Ru100, with its lowest 50 atoms held, in a cell of 1.59 nm² by 25 Å, with a dipole correction. Its k-mesh is 2×2 shifted for structures and 3×3 shifted for energies, which are extrapolated from a Gaussian smearing of 0.2 eV. Each energy had a search for lower electronic states. rev-vdW-DF2's also tested for a magnet, and the other methods have spin only where it found one. In a bond or a structure the slab's atoms are marked (s) and the layer's (l), and z is from the slab's highest atom under the layer alone. Atoms count as bonded within 1.22 times the sum of their covalent radii plus 0.1 Å, and hollows of different stacking aren't told apart. Wavenumbers are with the slab held still, so by the reduced mass the stretch of a bond to one of its atoms is too low, by up to about half where that atom is much the lighter. The layer is held still too, so the stretch of a heavy atom's bond to one of its light atoms can be several times too low. The layer's copies are spectators, and whatever the equation names is added to them. Every structure has that same count, which stay whole on the slab but are arranged anew, and its energy is taken against the layer alone, as its own search arranged it, which needn't be the lowest way. What is added can squeeze the spectators into the rest of a small cell, which can cost more than on a wide face at this coverage. Only a metal atom that is added, bare or in a complex, may bond to spectators, and not if one of its ligands is their like. Any other bond to one counts as another species, and so as another step. Whether such a layer would form, or last at a process's temperature, isn't tested here. Each reactant and product is at its lowest found, in a cell of its own with the whole layer. But Ru(cod)(CO)3* was sought by landing the free molecule, so a lower form may lie behind a barrier. A path may pass through such a form, and the values still count from the given one.", "the_layer_alone_in_rev-vdW-DF2": {"copies_by_their_bonds": {"H to 3 Ru": 16}}, "search": "The learned potential PET-MAD began 18 scans and 40 guesses with the bonds half made, tried tops in 64 further arrangements of the spectators, and refined the lowest. DFT tried 3 of its lowest paths, and a lower one may exist. Moves between sites, of the spectators too, are taken to be faster than the step.", "known_errors": ["Against 15 barriers of small molecules on Ru, Rh, Ir and NiAl, derived from measurements (three are those of functionals that match molecular beams, one of them RPBE), the mean absolute error was 0.41 eV (46% of the mean size) in rev-vdW-DF2, 0.50 (55%) in r²SCAN+rVV10, 0.35 (39%) in optB88-vdW and 0.16 (18%) in RPBE. On average rev-vdW-DF2 put the 7 from the gas 0.56 eV (77%) too low, the 5 splittings on the surface 0.29 eV (31%) too low and the 3 recombinations 0.28 eV (22%) too high. In rev-vdW-DF2, 29 differences between them of over 0.2 eV (0.87 on average) were 58% off, and 86% had the right sign. So rev-vdW-DF2 missed our pass mark (0.2 eV and 25%, with differences under 50% off and 85% right in sign). RPBE met it. Trends between faces are barely tested. No measured case had a halogen, a precursor or a large ligand, or was on Mo or a silicide.", "In all 26 whole reactions that were checked against tabulated enthalpies (of metal halides, carbonyls and RuO₄), all four methods put the way from the gaseous precursor to the film too far uphill, by a mean 1.6 to 1.9 eV a molecule (47% to 57% of the mean size). Their spread doesn't show this error, and how it's shared among the steps is unknown.", "That check is of clean faces. Among spectators only two values were checked, water's binding among O on Ru and CO's barrier to burning among O on Rh (with 0.44 of a layer, against the measured 0.5), and the mean absolute error was 0.18 eV (20% of the mean size) in rev-vdW-DF2, 0.33 (37%) in r²SCAN+rVV10, 0.18 (21%) in optB88-vdW and 0.27 (30%) in RPBE. These are too few for a pass.", "A lower arrangement may exist. A fragment that is no step's reactant has seldom had such a start.", "Of 161 random states and tops on covered faces, a search twice as long from another seed found one lower by over 0.1 eV for 29 (18%), by 1.12 eV at most, and only a higher one for 25. It found one for 1 of the 2 that had none.", "In 14 random cases with no spin in the narrower cells, VASP's r²SCAN+rVV10 gave the saddles' heights over their two ends within 0.008 eV of this program's on average (1.0% of their mean size), and 0.04 eV at worst."], "outcome": "The top is a saddle that was converged on DFT's forces, with a negative curvature along its mode. DFT relaxations from its two sides gave the structures before and after it. Those could stop at 0.05 eV/Å, so either may be a shelf and no true minimum. The Ru–O distance is already 2.46 Å in the minimum before this saddle, as such a bond is stretched in the reactant too.", "top_above_the_reactants_eV": {"covered": {"rev-vdW-DF2": 0.05, "r²SCAN+rVV10": 0.07, "optB88-vdW": 0.03, "RPBE": -0.01, "range": "0.08 eV, of values near zero (0.04 eV without RPBE)"}, "clean": {"rev-vdW-DF2": 0.06, "r²SCAN+rVV10": 0.07, "optB88-vdW": -0.02, "RPBE": -0.11}}, "top_above_the_free_molecule_eV": {"covered": {"rev-vdW-DF2": -3.4, "r²SCAN+rVV10": -3.99, "optB88-vdW": -3.23, "RPBE": -0.65, "range": "3.34 eV, 119% of their mean size (0.76 eV without RPBE)", "signs": "agree"}, "clean": {"rev-vdW-DF2": -4.05, "r²SCAN+rVV10": -4.71, "optB88-vdW": -3.96, "RPBE": -1.45}}, "rise_of_the_top_from_the_clean_face_eV": {"rev-vdW-DF2": 0.65, "r²SCAN+rVV10": 0.72, "optB88-vdW": 0.74, "RPBE": 0.8, "range": "0.15 eV, 21% of their mean size (0.09 eV without RPBE)", "signs": "agree"}, "entrance": "PET-MAD pressed the molecule through the layer onto the slab and lifted it off in several ways, and DFT relaxed only the highest point of the lowest one or two, with the height of its centre held and springs that keep its bonds from stretching far, which can raise it. A point whose layer then moved by over 0.8 Å is passed over, so the easiest way in may be lower. It lay 2.8 Å from the slab, and at -0.65 eV against the free molecule in rev-vdW-DF2. So no clear barrier over the gas was seen, but the potential may hide one further in.", "rates": {"about": "By transition-state theory, at kT/h over the highest in free energy of the top and the two sides, with no tunnelling, diffusion or count of equivalent paths. Where two fragments meet, a constant is per site, and is to be multiplied by both coverages. The adsorbate's atoms vibrate harmonically on a rigid slab, with imaginary modes and those under 50 cm⁻¹ raised to that, which understates the entropy of what is loosely bound. They leave out the layer's own vibrations and the entropy of its arrangements. The products apart have no energy here, so no rise to them is counted.", "°C": [200, 300, 400], "forward": {"rev-vdW-DF2_zero_point_change_to_the_top_eV": -0.01, "rev-vdW-DF2_prefactor_over_the_top_at_300_°C_per_s": "5.8e+12", "log10_rate_constant_per_s": {"rev-vdW-DF2": [12.3, 12.4, 12.5], "r²SCAN+rVV10": [12.1, 12.2, 12.3], "optB88-vdW": [12.6, 12.6, 12.7], "RPBE": [13.0, 13.0, 13.0], "range": [0.9, 0.8, 0.7], "range_without_RPBE": [0.5, 0.4, 0.4]}}, "from_the_gas": {"about": "Of an ideal gas that is trapped at every collision, and then either leaves or takes this step, on 15 sites a nm². It assumes a free way to where the path begins, which may be a ready hole in the layer, so the real chance may be orders of magnitude lower.", "collisions_per_site_and_s_at_10_Pa": [4700.0, 4300.0, 4000.0], "log10_chance_per_collision_if_the_way_in_is_free": {"rev-vdW-DF2": [0.0, 0.0, 0.0], "r²SCAN+rVV10": [0.0, 0.0, 0.0], "optB88-vdW": [0.0, 0.0, 0.0], "RPBE": [-1.2, -2.3, -3.1], "range": [1.2, 2.3, 3.1], "range_without_RPBE": [0.0, 0.0, 0.0]}}}, "in_rev-vdW-DF2": {"apart": {"Ru(cod)(CO)3*": "Ru to 3 Ru; C to 3 Ru (×3); O to 1 Ru (×2)"}, "along_the_path": {"before": {"eV_against_the_top_on_the_structures_mesh": -0.05, "parting_Ru1–O25_Å": 2.46, "bonded": "Ru to 3 Ru; C to 3 Ru (×3); O to 1 Ru (×2)"}, "top": {"eV_against_the_top_on_the_structures_mesh": 0.0, "parting_Ru1–O25_Å": 2.94, "bonded": "Ru to 3 Ru; C to 3 Ru (×2); O to 1 Ru (×2); C to 2 Ru"}, "after": {"eV_against_the_top_on_the_structures_mesh": -0.38, "parting_Ru1–O25_Å": 4.93, "bonded": "Ru to 3 Ru; C to 3 Ru (×3); O to 1 Ru (×2)"}}, "at_the_top": {"bonds_to_the_slab_Å": {"Ru1–Ru(s)": [2.73, 2.78, 3.0], "C22–Ru(s)": [2.06, 2.32, 2.45], "O23–Ru(s)": [2.19], "C24–Ru(s)": [2.0, 2.08], "C26–Ru(s)": [2.1, 2.26, 2.32], "O27–Ru(s)": [2.16]}, "own_bonds_Å": {"Ru1–C2": 2.22, "Ru1–C4": 2.24, "C2–C4": 1.41, "C4–C6": 1.52, "C6–C9": 1.54, "Ru1–C12": 2.33, "C9–C12": 1.5, "Ru1–C14": 2.34, "C12–C14": 1.39, "C14–C16": 1.51, "C2–C19": 1.51, "C16–C19": 1.54, "Ru1–C22": 2.02, "C22–O23": 1.25, "C24–O25": 1.2, "Ru1–C26": 1.95, "C26–O27": 1.25}, "bader_charge_e": -1.02, "bader_charges_e": {"Ru1": 0.64, "C2": -0.08, "C4": -0.11, "C6": 0.06, "C9": 0.06, "C12": -0.1, "C14": -0.09, "C16": 0.05, "C19": 0.05, "C22": 0.43, "O23": -1.08, "C24": 0.65, "O25": -1.11, "C26": 0.43, "O27": -1.07}, "work_function_eV": {"the_layer_alone": 5.28, "with_it": 4.56}, "wavenumbers_cm-1": "32i 53 62 76 87 117 133 143 163 173 199 223 233 242 256 274 283 299 328 336 342 360 382 389 402 409 444 466 489 500 546 579 662 680 765 778 815 831 841 860 877 956 971 974 996 1007 1057 1089 1154 1168 1176 1209 1219 1233 1283 1288 1321 1327 1360 1363 1396 1423 1426 1438 1439 1458 1466 1513 1690 2901 2902 2944 2954 2984 2987 3001 3016 3036 3039 3052 3065", "to_the_nearest_spectators_Å": ["H15–H(l) 2.10", "O27–H(l) 2.39", "C24–H(l) 2.47"], "structure_Å": "Ru1 0.00 0.00 2.37; C2 1.01 0.97 4.09; H3 1.47 1.89 3.71; C4 -0.38 1.00 4.35; H5 -0.90 1.92 4.07; C6 -1.07 0.16 5.41; H7 -1.93 0.73 5.79; H8 -0.39 0.03 6.26; C9 -1.58 -1.21 4.90; H10 -1.52 -1.96 5.71; H11 -2.63 -1.13 4.61; C12 -0.79 -1.73 3.72; H13 -1.35 -2.32 2.99; C14 0.59 -1.83 3.71; H15 1.03 -2.50 2.98; C16 1.48 -1.43 4.87; H17 0.94 -1.59 5.81; H18 2.35 -2.10 4.88; C19 1.98 0.03 4.78; H20 2.20 0.42 5.79; H21 2.93 0.05 4.23; C22 -0.03 1.88 1.63; O23 0.07 3.03 2.08; C24 -2.86 0.13 1.55; O25 -2.91 0.22 2.74; C26 1.73 -0.49 1.61; O27 2.76 -1.05 2.05; Ru(s) 0.37 -1.35 0.02; Ru(s) -1.00 1.05 0.01; Ru(s) 1.73 1.03 0.15; Ru(s) 0.38 3.42 -0.05; Ru(s) -2.31 -1.26 0.10; Ru(s) -3.69 1.05 -0.02; Ru(s) 3.11 -1.33 -0.06; H(l) 0.36 -2.93 1.04; H(l) 4.59 -2.18 1.01; H(l) -3.65 -2.16 1.03"}}, "notes": ["On the clean face, the saddle's mode hardly changes the reacting Ru–O distance, so it's mainly another motion, such as a turn, a slide or an approach to the slab.", "Where a top lies below the reactants or the products, the barrier is only the rise to the higher of those."], "notes_on_the_results": {"doubts": ["Ru(cod)(CO)3* has a ligand that touches its Ru only by another atom than the usual C, which is 2.71 Å away.", "Ru(cod)(CO)3* on the clean face has a ligand that touches its Ru only by another atom than the usual C, which is 2.65 Å away.", "Ru(cod)(CO)3* on the clean face has a ligand that touches its Ru only by another atom than the usual C, which is 2.76 Å away."]}, "run_times": ["a search for a fragment's layers with the learned potential PET-MAD (138 atoms): 2,236 s on 16 vCPUs (AMD EPYC).", "anneals by molecular dynamics, and relaxations with a learned potential, and not DFT (116 atoms): 110 s on one shared H100.", "relaxations with a learned potential, and not DFT (116 atoms): 1 s on one shared H100.", "rev-vdW-DF2 relaxation of a slab in our DFT code, 5 runs (116 atoms): 65 to 98 s each on 16 vCPUs (AMD EPYC).", "rev-vdW-DF2 single point on a slab in our DFT code, with a search for lower electronic states, 4 runs (116 to 143 atoms): 39 to 2,339 s each on 16 vCPUs (AMD EPYC, Intel Xeon).", "a search for a fragment's poses with the learned potential PET-MAD (127 atoms): 1,693 s on 16 vCPUs (Intel Xeon).", "a search for a step's saddles with the learned potential PET-MAD, 2 runs (127 to 143 atoms): 1,681 to 2,922 s each on 16 vCPUs (Intel Xeon).", "a search for a fragment's poses among spectators with the learned potential PET-MAD (143 atoms): 2,205 s on 16 vCPUs (Intel Xeon).", "rev-vdW-DF2 search for a saddle and its ends in our DFT code, with the learned potential PET-MAD choosing the steps, 4 runs (143 atoms): 638 to 3,946 s each on 16 vCPUs (AMD EPYC, Intel Xeon).", "r²SCAN+rVV10 single point on a slab in our DFT code, with a search for lower electronic states, 2 runs (116 to 143 atoms): 349 to 365 s each on 16 vCPUs (AMD EPYC).", "optB88-vdW single point on a slab in our DFT code, with a search for lower electronic states, 2 runs (116 to 143 atoms): 90 to 116 s each on 16 vCPUs (AMD EPYC).", "RPBE single point on a slab in our DFT code, with a search for lower electronic states, 2 runs (116 to 143 atoms): 61 to 100 s each on 16 vCPUs (AMD EPYC).", "rev-vdW-DF2 force constants of an adsorbate by finite differences in our DFT code, 5 runs (143 atoms): 986 to 1,842 s each on 16 vCPUs (AMD EPYC, Intel Xeon)."]}